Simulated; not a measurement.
{"formula": "NaBaFe2F9", "space_group": "P2_1/c", "property": "band gap and magnetic moments under pressure", "method": {"name": "r²SCAN+U (U = 2.5 eV on Fe), from cells of slightly less and more volume with the shape and atoms relaxed, at 0 K", "program": "dft", "known_error": "In our tests of r²SCAN on nine mostly stiff crystals without moments, the gap's dE/d ln V was on average 1.0 eV from the measured one and its dE/dP 7 meV per GPa, though a soft crystal's error per GPa can be many times that, and those tests say nothing of a magnet's slopes."}, "notes": ["The remaining notes are on the crystal's structure and ground state.", "In our tests on five chlorides and bromides, the gap in r²SCAN with a U was up to 1.5 eV too narrow. We have tested no fluoride, whose gap may be several eV too narrow.", "r²SCAN+U can choose the wrong magnetic order, or give one to a crystal that really has none."], "structure": {"cell": {"a": 5.458, "b": 17.478, "c": 8.951, "beta": 125.17}, "sites": [["Na", "4e", 0.0302, 0.0383, 0.2946], ["Ba", "4e", 0.1559, 0.7138, 0.9358], ["Fe", "4e", 0.3132, 0.1236, 0.0915], ["Fe", "4e", 0.49, 0.5811, 0.7329], ["F", "4e", 0.0867, 0.5764, 0.4984], ["F", "4e", 0.1123, 0.0825, 0.5525], ["F", "4e", 0.1147, 0.208, 0.9322], ["F", "4e", 0.2859, 0.1644, 0.2783], ["F", "4e", 0.2988, 0.6652, 0.2988], ["F", "4e", 0.3249, 0.0683, 0.9042], ["F", "4e", 0.3118, 0.5792, 0.8609], ["F", "4e", 0.4915, 0.1889, 0.7805], ["F", "4e", 0.4979, 0.0314, 0.2414]], "relaxed_in": "r²SCAN+U (U = 2.5 eV on Fe)", "starting_structure": "a measured one from the Crystallography Open Database"}, "values": {"gap_slope_with_pressure_meV_per_GPa": -20.1, "gap_slope_with_log_volume_eV": 1.06, "least_direct_gap_slope_with_log_volume_eV": 1.07, "log_moment_slope_with_log_volume": 0.02, "hydrostatic_bulk_modulus_GPa": 52.6}, "ground_state": {"method": "r²SCAN+U", "program": "dft", "energy_above_hull_meV_per_atom": 0, "band_gap_eV": 3.92, "magnetic_order": "antiferromagnetic"}, "notes_on_the_results": {"notes": ["With 2% less and more volume (steps of 0.02 in ln V), and the shape and atoms relaxed, in the same magnetic order, the pressure changes by +1.11 and −1.00 GPa, which is a bulk modulus of 52.6 GPa. Each 1% of volume changes a by 0.42%, b by 0.27% and c by 0.40%, and the angles too.", "The r²SCAN+U gap changes by −23 meV when squeezed and by +20 meV when stretched, so dE/d ln V is 1.06 eV and dE/dP is −20.1 meV per GPa.", "The gap stays direct, so the least direct gap has nearly the same slope.", "The integral of the spin density's size, which is 0.75 μB per atom, changes by −0.03% when squeezed and by +0.03% when stretched, so d ln m/d ln V is 0.02."]}, "run_times": {"this_property": ["r²SCAN+U relaxation in a fixed cell, 7 runs (52 atoms, 72 k-points, spin-polarised): from 2.1 min (3 steps) to 8.8 min (6 steps) on 16 vCPUs, summing to 36 min.", "r²SCAN+U single point with band energies, 3 runs (52 atoms, 72 k-points, spin-polarised): from 2.8 min (bands at 46 k-points) to 3.4 min (bands at 52 k-points) on 16 vCPUs (Intel Xeon), summing to 9.1 min.", "Together these used 12 vCPU-hours."]}}